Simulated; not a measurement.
{"formula": "Tl2SbI5", "space_group": "C2/m", "property": "orbital make-up of the electronic states", "method": {"name": "r²SCAN+rVV10, with Löwdin's projections of the states", "program": "our DFT code", "known_error": "In our tests on 61 crystals, our DFT code and VASP agreed within 0.05 eV on a centre and 1 point on a share nine times in ten, but another choice of orbitals often changes a share by 10 to 60% of itself, and typically moves a centre by 0.1 eV, or by 0.3 for an early metal's d and 0.7 for a metal's p."}, "notes": ["Our DFT code projects the states on free atoms' orbitals, made orthogonal by Löwdin's method, and our own script averages over energy, so counts and shares are approximate.", "A shell's centre is the mean energy of the middle 80% of its filled states, over all its element's atoms, and its marks are the means around their 10% and 90% points. Its count includes its share of the bonds, so a formally empty shell has one too.", "Energies are from the valence-band top, and states are counted down to −17 eV. A shell may have gaps between its marks, so its centre is a mean and needn't be a level. Weight in a distant band can pull a mark far out, and the centre too.", "The shares of the highest filled and the lowest empty state are means over any states that are degenerate with them. Those within 0.3 eV can differ, since a flatter band nearby can outweigh that state.", "The rest of the states lies in shells that aren't named, such as most elements' outer s, or in no orbital, as between the atoms.", "These states are calculated without spin–orbit coupling, which would split I 5p, Sb 5p and Tl 6p, and could mix or swap the make-up of the band edges.", "The remaining notes are on the crystal's structure and ground state.", "The ground state's two gaps alone don't show whether spin–orbit coupling has inverted the bands.", "With spin–orbit coupling a gap in r²SCAN+rVV10 is usually too narrow, unless the bands are inverted, so it needn't be nearer the real one than the gap without."], "caution": "The crystal's structure or ground state is in some doubt; see the notes after the results.", "values": {"filled_shells": {"Tl 6s": {"electrons_per_atom": 2.0, "centre_eV": -4.6, "lower_mark_eV": -5.5, "upper_mark_eV": -1.2}, "Tl 6p": {"electrons_per_atom": 0.9, "centre_eV": null, "lower_mark_eV": null, "upper_mark_eV": -1.2}, "Sb 5s": {"electrons_per_atom": 1.9, "centre_eV": -8.58, "lower_mark_eV": -12.8, "upper_mark_eV": -1.3}, "Sb 5p": {"electrons_per_atom": 2.5, "centre_eV": null, "lower_mark_eV": null, "upper_mark_eV": -2.1}, "I 5p": {"electrons_per_atom": 5.2, "centre_eV": -1.85, "lower_mark_eV": -4.1, "upper_mark_eV": -0.8}}, "shares_within_0.3_eV_of_the_valence_band_top_percent": {"I 5p": 78, "Sb 5s": 14, "Sb 5p": 3, "Tl 6s": 2, "Tl 6p": 1, "the rest": 1}, "shares_within_0.3_eV_of_the_conduction_band_bottom_percent": {"Sb 5p": 61, "I 5p": 25, "Tl 6p": 2, "Sb 5s": 2, "Tl 6s": 1, "the rest": 9}, "shares_of_the_highest_filled_state_percent": {"I 5p": 79, "Sb 5s": 19, "Tl 6p": 1, "the rest": 1}, "shares_of_the_lowest_empty_state_percent": {"Sb 5p": 68, "I 5p": 18, "Tl 6p": 4, "Tl 6s": 1, "the rest": 9}}, "structure": {"cell": {"a": 13.131, "b": 6.006, "c": 9.79, "beta": 116.32}, "sites": [["Tl", "4i", 0.2477, 0, 0.6636], ["Sb", "2a", 0, 0, 0], ["I", "2b", 0, 0.5, 0], ["I", "4i", 0.006, 0, 0.3104], ["I", "4i", 0.255, 0, 0.1669]], "relaxed_in": "r²SCAN+rVV10", "starting_structure": "a calculated one from the Alexandria database"}, "ground_state": {"method": "r²SCAN+rVV10", "program": "our DFT code", "energy_above_hull_meV_per_atom": 88, "magnetic_order": "none"}, "notes_on_the_results": {"notes": ["Part of Tl 6p lies far down, among the s bands, which pull its lower mark down to −12.4 eV, and can pull its centre too, which comes out at −3.69 eV, so neither is given as a value.", "Part of Sb 5p lies far down, among the s bands, which pull its lower mark down to −10.5 eV, and can pull its centre too, which comes out at −4.24 eV, so neither is given as a value.", "The remaining notes are on the crystal's structure and ground state.", "The crystal's relaxation began in space group C2 with 8 atoms in the primitive cell, and ended within 0.03 Å of the higher symmetry of space group C2/m.", "In r²SCAN+rVV10, a gap as narrow as this crystal's is often half the real one, or less."]}, "run_times": {"this_property": ["Our DFT code, r²SCAN+rVV10 single point with density of states (8 atoms, 6×6×6 k-mesh, 11×11×11 k-mesh for the density of states): 3.1 min on 16 vCPUs (Intel Xeon)."]}}